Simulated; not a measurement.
{"material": "amorphous SiO₂/largely crystalline HfO₂ with an oxide layer of 75% W and 25% Ce", "family": "dipole layers between amorphous silica and largely crystalline hafnia", "design": {"dopant": "W", "codopant": "Ce", "share": 25}, "added_cations_1e14_per_cm2": {"Ce": 1.81, "W": 5.44}, "method": "Learned potentials made this structure. NEP89 quenched the two films, and PET-MAD relaxed them, and then, with every mass set to 25 u, melted the middle of the stack at 5000 K, held it at 3200 K for 4.5 ps, cooled it to 1400 K in 9 ps and then to 100 K, and relaxed it. r²SCAN at 500 eV (PAW, Γ point, dipole correction) then relaxed it for up to 12 steps, towards 0.12 eV/Å. Atoms tagged 0 stayed where the potentials put them, and those tagged 2 moved as one body. The undoped stacks' and crystalline oxides' values were calculated beforehand in the DFT code, with the same PAW files. A threshold shift is the vacuum step of a blank, which is the same stack with a layer of HfO₂, less this stack's.", "check_against_measurements": "This method missed its check: for six elements, differences between mean shifts were 0.32 V off, where 0.25 was allowed and predicting no change gives 0.44. That supports a large change's direction, and not its size. The other quantities are unchecked. No measured shift was compared for Ce. No measured shift was compared for W.", "limits": "There is no silicon channel, gate metal or fixed charge, and the layer was put at the interface by hand. The potentials have no explicit long-range electrostatics. PET-MAD's energies favour large dipoles more than r²SCAN's do, so it probably exaggerates differences between layers. The slab's free faces can set its gap. The melt's height is fixed by an assumed volume for each oxide, which the added thickness mostly repeats.", "note": "This is one small glass. Its step scatters from glass to glass by 0.6 to 1.2 V, depending on the layer, so only the mean of many is a prediction. A state's shares are as the DFT code divides it among the atoms, and another division would give other shares.", "zero_of_the_shifts": "The blank only adds HfO₂ to HfO₂, which should shift nothing, yet its vacuum step lies 0.26 ± 0.05 V from that of the stack with no layer, for an unknown cause. So the zero of these shifts is unsure by about that much, and those from the blank were mostly more negative than the measured ones.", "threshold_shift_of_all_cells_V": {"mean": -0.38, "standard_error": 0.066, "cells": 123, "mean_from_the_stack_with_no_layer": -0.108}, "r2SCAN": {"vacuum_step_hafnia_less_silica_eV": -1.375, "slab_gap_eV": 0.361, "highest_filled_state_shares": {"O": 0.92, "Si": 0.07, "Hf": 0.0, "W": 0.01, "Ce": 0.0}, "lowest_empty_state_shares": {"O": 0.04, "Si": 0.0, "Hf": 0.0, "W": 0.0, "Ce": 0.95}, "threshold_shift_V": -0.149, "largest_force_left_eV_per_angstrom": 0.085, "dopants": {"Ce": {"effective_coordination_number": 4.36, "oxygen_bond_angstrom": 2.18, "share_of_its_oxygens_on_Si": 0.4, "share_of_its_oxygens_on_Hf": 0.2}, "W": {"effective_coordination_number": 4.46, "oxygen_bond_angstrom": 1.827, "share_of_its_oxygens_on_Si": 0.26, "share_of_its_oxygens_on_Hf": 0.52}}, "Si_O_Si_bridges": 42, "oxygens_on_one_Si": 12, "O_O_bonds": 0}, "structure_from_the_learned_potentials": {"cell_angstrom": [10.5, 10.5, 30.0], "elements": "O Si Si O O O Si O O O O Si O Si Si O Si Si O O O Si Si O O O O O O O O O Si O O O Si Si O O O Si O O O O Si O Si O Si O O O O Si O O Si Si O O Si Si O O Si O Si O O O Hf O O Hf O O Hf O O O Hf Hf Hf O O Hf O O Hf O O Hf O O O Hf O O O O O O Hf Hf O O O O O O O O O O O Hf Hf O O O O O O Hf Hf O O Hf O O Hf Hf Hf O O O O Hf O Hf Hf Hf O W O O W O O O W W O O O O O O W O O Ce O O O Ce W O O O O O", "tags": "110111100111101011111011101101111001010000000011000001100111110010010000122122112221122122111222111111122111211212221221112122122211222221111221111111111111111111111111111111", "positions_angstrom": [[1.551, 2.568, 9.388], [1.558, 8.004, 9.248], [0.545, 3.571, 8.643], [9.384, 5.83, 11.95], [10.441, 4.56, 9.807], [6.648, 6.429, 13.138], [3.172, 3.59, 13.202], [4.433, 6.752, 5.056], [5.133, 9.379, 5.552], [9.747, 9.877, 10.442], [4.85, 5.464, 9.287], [9.893, 5.979, 10.396], [7.156, 2.728, 11.828], [8.955, 9.348, 6.692], [4.239, 0.174, 11.608], [5.259, 4.156, 5.112], [9.636, 9.483, 13.488], [6.028, 2.239, 12.872], [0.586, 9.291, 12.62], [6.006, 1.671, 9.746], [3.146, 5.152, 13.594], [8.358, 6.497, 7.946], [0.691, 10.014, 11.152], [2.08, 6.783, 15.904], [2.224, 3.374, 11.898], [4.256, 7.725, 7.493], [8.641, 6.486, 9.517], [10.302, 8.972, 14.947], [6.817, 6.023, 7.87], [4.764, 3.27, 12.929], [8.885, 0.315, 13.426], [5.46, 0.775, 12.524], [5.867, 0.126, 9.273], [9.848, 2.943, 7.668], [9.446, 10.3, 7.906], [0.97, 1.072, 11.41], [4.066, 5.213, 5.49], [2.054, 2.131, 10.874], [5.896, 3.523, 7.522], [5.955, 1.586, 5.597], [10.474, 4.151, 5.379], [6.244, 3.152, 5.976], [1.408, 8.662, 7.729], [2.59, 8.597, 5.489], [10.284, 9.016, 5.767], [8.441, 7.936, 7.266], [9.285, 5.056, 18.021], [8.6, 1.686, 9.772], [6.064, 0.06, 6.21], [7.864, 3.404, 5.79], [1.165, 8.214, 6.196], [2.559, 4.74, 5.042], [1.379, 4.453, 7.545], [7.326, 9.92, 9.37], [1.809, 9.299, 10.201], [1.242, 4.994, 5.994], [0.971, 6.608, 6.025], [2.648, 6.805, 9.194], [7.28, 2.533, 10.236], [8.797, 0.106, 9.373], [4.889, 9.867, 10.326], [7.158, 4.037, 9.64], [9.262, 3.897, 6.454], [3.867, 6.323, 8.283], [3.25, 9.895, 12.612], [5.434, 0.229, 7.71], [4.122, 8.143, 5.895], [0.418, 7.198, 10.09], [6.134, 4.733, 8.583], [9.126, 5.378, 7.096], [7.634, 10.082, 6.053], [3.843, 5.244, 7.089], [3.888, 2.303, 19.434], [5.605, 7.551, 23.141], [5.603, 10.274, 22.948], [0.423, 2.226, 19.418], [9.104, 7.55, 23.14], [7.356, 5.064, 24.902], [5.875, 5.108, 17.556], [7.325, 3.705, 20.806], [9.107, 10.274, 22.948], [0.354, 2.623, 24.952], [9.104, 3.771, 24.529], [9.037, 4.576, 20.915], [7.348, 0.862, 18.025], [3.853, 5.065, 24.903], [9.102, 2.3, 23.14], [0.484, 7.316, 19.394], [3.853, 7.873, 24.954], [7.354, 2.623, 24.958], [8.862, 10.284, 20.787], [1.816, 8.577, 20.042], [5.169, 3.887, 18.934], [9.106, 9.02, 24.531], [0.355, 7.872, 24.954], [0.355, 10.315, 24.905], [5.634, 1.176, 19.196], [2.254, 4.851, 20.787], [8.986, 6.023, 19.349], [8.006, 7.774, 17.703], [7.426, 6.181, 21.365], [7.164, 8.822, 21.404], [9.097, 1.107, 19.175], [0.353, 5.065, 24.903], [2.105, 3.77, 24.529], [7.566, 7.609, 19.843], [3.866, 5.109, 16.945], [9.568, 3.703, 18.827], [7.354, 10.313, 24.905], [3.907, 3.486, 21.068], [2.184, 6.129, 18.895], [9.106, 5.024, 22.945], [3.861, 6.044, 21.271], [2.105, 10.273, 22.948], [5.605, 5.025, 22.946], [5.605, 2.3, 23.142], [7.323, 0.974, 21.364], [5.605, 3.771, 24.529], [7.354, 6.436, 23.429], [1.536, 4.012, 16.221], [9.496, 8.443, 20.207], [0.519, 6.141, 21.12], [2.105, 2.299, 23.14], [0.306, 3.479, 21.049], [3.854, 2.624, 24.955], [3.854, 1.184, 23.431], [5.635, 4.858, 20.8], [7.355, 7.872, 24.956], [2.103, 5.024, 22.946], [2.104, 9.02, 24.53], [2.126, 3.572, 19.153], [2.176, 1.052, 19.378], [0.353, 6.435, 23.428], [5.605, 9.021, 24.531], [0.353, 1.184, 23.43], [2.104, 7.551, 23.138], [3.854, 10.314, 24.906], [9.282, 2.665, 15.648], [0.295, 0.691, 21.16], [2.108, 10.265, 20.856], [0.104, 5.823, 17.506], [7.353, 1.185, 23.431], [3.854, 6.436, 23.428], [5.82, 10.258, 20.775], [0.072, 8.459, 17.598], [8.357, 6.443, 13.479], [5.882, 10.103, 16.954], [4.152, 8.081, 14.367], [2.102, 2.069, 16.179], [6.051, 4.717, 15.52], [3.269, 9.058, 16.935], [8.815, 8.154, 12.933], [9.153, 8.539, 16.526], [2.093, 5.492, 17.079], [7.354, 9.742, 19.274], [2.683, 2.668, 14.437], [8.008, 4.925, 17.053], [8.527, 7.179, 15.223], [5.399, 7.157, 16.828], [8.466, 4.767, 14.304], [7.752, 3.387, 15.49], [0.758, 1.876, 17.342], [3.94, 0.665, 21.202], [2.354, 9.073, 14.401], [6.828, 2.342, 14.295], [3.523, 2.096, 17.212], [4.854, 8.864, 19.339], [4.717, 6.128, 14.594], [4.868, 8.77, 17.529], [8.499, 10.189, 16.664], [2.003, 0.42, 15.459], [3.477, 1.397, 10.842], [6.953, 2.606, 17.011], [6.129, 6.221, 19.227]]}, "structure_after_r2SCAN": {"cell_angstrom": [10.5, 10.5, 30.0], "elements": "O Si Si O O O Si O O O O Si O Si Si O Si Si O O O Si Si O O O O O O O O O Si O O O Si Si O O O Si O O O O Si O Si O Si O O O O Si O O Si Si O O Si Si O O Si O Si O O O Hf O O Hf O O Hf O O O Hf Hf Hf O O Hf O O Hf O O Hf O O O Hf O O O O O O Hf Hf O O O O O O O O O O O Hf Hf O O O O O O Hf Hf O O Hf O O Hf Hf Hf O O O O Hf O Hf Hf Hf O W O O W O O O W W O O O O O O W O O Ce O O O Ce W O O O O O", "tags": "110111100111101011111011101101111001010000000011000001100111110010010000122122112221122122111222111111122111211212221221112122122211222221111221111111111111111111111111111111", "positions_angstrom": [[1.535, 2.533, 9.359], [1.585, 8.028, 9.238], [0.545, 3.571, 8.643], [9.53, 5.797, 11.92], [10.476, 4.565, 9.798], [6.777, 6.37, 13.002], [3.256, 3.624, 13.09], [4.433, 6.752, 5.056], [5.133, 9.379, 5.552], [9.779, 9.905, 10.434], [4.85, 5.462, 9.288], [9.946, 5.991, 10.352], [7.23, 2.703, 11.798], [8.955, 9.348, 6.692], [4.251, 0.17, 11.564], [5.259, 4.156, 5.112], [9.713, 9.42, 13.442], [6.061, 2.256, 12.811], [0.648, 9.252, 12.56], [6.035, 1.671, 9.735], [3.18, 5.171, 13.535], [8.358, 6.497, 7.946], [0.727, 10.037, 11.129], [2.138, 6.728, 15.761], [2.291, 3.411, 11.801], [4.256, 7.725, 7.493], [8.663, 6.479, 9.515], [10.42, 8.861, 14.863], [6.817, 6.023, 7.87], [4.864, 3.376, 12.803], [8.994, 0.268, 13.405], [5.432, 0.814, 12.493], [5.89, 0.127, 9.261], [9.848, 2.943, 7.668], [9.446, 10.3, 7.906], [1.009, 1.086, 11.434], [4.066, 5.213, 5.49], [2.075, 2.132, 10.837], [5.896, 3.523, 7.522], [5.955, 1.586, 5.597], [10.474, 4.151, 5.379], [6.244, 3.152, 5.976], [1.408, 8.662, 7.729], [2.59, 8.597, 5.489], [10.284, 9.016, 5.767], [8.441, 7.936, 7.266], [9.416, 4.89, 17.857], [8.631, 1.698, 9.734], [6.064, 0.06, 6.21], [7.864, 3.404, 5.79], [1.165, 8.214, 6.196], [2.559, 4.74, 5.042], [1.379, 4.453, 7.545], [7.348, 9.925, 9.374], [1.842, 9.336, 10.168], [1.242, 4.994, 5.994], [0.971, 6.608, 6.025], [2.667, 6.82, 9.207], [7.314, 2.537, 10.203], [8.815, 0.113, 9.368], [4.917, 9.858, 10.305], [7.176, 4.044, 9.626], [9.262, 3.897, 6.454], [3.867, 6.323, 8.283], [3.281, 9.848, 12.544], [5.434, 0.229, 7.71], [4.122, 8.143, 5.895], [0.437, 7.231, 10.064], [6.134, 4.733, 8.583], [9.126, 5.378, 7.096], [7.634, 10.082, 6.053], [3.843, 5.244, 7.089], [4.008, 2.09, 19.256], [5.742, 7.255, 22.982], [5.741, 9.978, 22.789], [0.558, 2.014, 19.245], [9.242, 7.255, 22.981], [7.494, 4.769, 24.744], [5.953, 4.953, 17.401], [7.457, 3.467, 20.575], [9.244, 9.978, 22.789], [0.491, 2.328, 24.794], [9.242, 3.476, 24.37], [9.162, 4.347, 20.741], [7.479, 0.713, 17.89], [3.991, 4.769, 24.744], [9.24, 2.004, 22.981], [0.607, 7.114, 19.281], [3.991, 7.577, 24.796], [7.492, 2.327, 24.799], [9.005, 10.071, 20.627], [1.959, 8.335, 19.935], [5.245, 3.708, 18.747], [9.243, 8.725, 24.372], [0.492, 7.577, 24.795], [0.493, 10.02, 24.746], [5.759, 0.993, 19.046], [2.385, 4.607, 20.636], [9.111, 5.818, 19.199], [8.141, 7.614, 17.585], [7.568, 5.926, 21.201], [7.252, 8.583, 21.232], [9.243, 0.92, 19.036], [0.491, 4.77, 24.744], [2.243, 3.475, 24.37], [7.69, 7.395, 19.69], [3.958, 5.013, 16.766], [9.742, 3.531, 18.632], [7.492, 10.018, 24.746], [4.048, 3.238, 20.903], [2.284, 5.924, 18.717], [9.244, 4.729, 22.786], [3.992, 5.793, 21.106], [2.243, 9.978, 22.789], [5.743, 4.729, 22.788], [5.743, 2.004, 22.983], [7.456, 0.734, 21.212], [5.743, 3.476, 24.371], [7.492, 6.14, 23.27], [1.631, 3.9, 16.048], [9.61, 8.22, 20.077], [0.644, 5.899, 20.972], [2.243, 2.003, 22.981], [0.427, 3.239, 20.884], [3.992, 2.328, 24.797], [3.992, 0.889, 23.272], [5.768, 4.618, 20.626], [7.493, 7.577, 24.798], [2.241, 4.729, 22.787], [2.242, 8.725, 24.371], [2.261, 3.354, 19.013], [2.303, 0.824, 19.206], [0.491, 6.139, 23.27], [5.743, 8.726, 24.372], [0.491, 0.889, 23.271], [2.242, 7.256, 22.979], [3.992, 10.019, 24.747], [9.397, 2.515, 15.449], [0.436, 0.45, 21.013], [2.242, 10.044, 20.695], [0.195, 5.703, 17.321], [7.491, 0.89, 23.272], [3.992, 6.14, 23.27], [5.946, 10.041, 20.614], [0.23, 8.342, 17.524], [8.477, 6.368, 13.402], [6.053, 9.978, 16.763], [4.262, 7.982, 14.22], [2.203, 1.971, 15.992], [6.148, 4.619, 15.369], [3.398, 9.024, 16.708], [8.876, 8.108, 12.884], [9.311, 8.4, 16.453], [2.188, 5.394, 16.887], [7.489, 9.572, 19.128], [2.858, 2.618, 14.287], [8.123, 4.773, 16.908], [8.679, 7.039, 15.147], [5.511, 7.044, 16.657], [8.54, 4.66, 14.194], [7.878, 3.27, 15.377], [0.883, 1.729, 17.164], [4.068, 0.423, 21.056], [2.415, 8.943, 14.307], [6.847, 2.262, 14.236], [3.627, 1.917, 17.017], [4.955, 8.721, 19.118], [4.9, 6.05, 14.402], [4.99, 8.675, 17.316], [8.662, 10.047, 16.568], [2.062, 0.361, 15.186], [3.488, 1.382, 10.787], [7.102, 2.486, 16.911], [6.242, 6.023, 19.075]]}, "run_times": ["melt and quench of 2 cells with the learned potential PET-MAD, 64 runs (174 atoms): 2,205 to 5,605 s each on 4 vCPUs (AMD EPYC, Intel Xeon).", "r²SCAN relaxation, 128 runs (174 atoms): 479 to 16,549 s each on 16 vCPUs (AMD EPYC, Intel Xeon).", "HSE06 single point, 4 runs (174 atoms): 662 to 1,140 s each on 16 vCPUs (AMD EPYC, Intel Xeon)."]}